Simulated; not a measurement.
{"formula": "KCaPrCl6", "space_group": "P-31c", "property": "orbital make-up of the electronic states", "method": {"name": "r²SCAN+rVV10, with Löwdin's projections of the states", "program": "our DFT code", "known_error": "In our tests on 61 crystals, our DFT code and VASP agreed within 0.05 eV on a centre and 1 point on a share nine times in ten, but another choice of orbitals often changes a share by 10 to 60% of itself, and typically moves a centre by 0.1 eV, or by 0.3 for an early metal's d and 0.7 for a metal's p."}, "notes": ["Our DFT code projects the states on free atoms' orbitals, made orthogonal by Löwdin's method, and our own script averages over energy, so counts and shares are approximate.", "A shell's centre is the mean energy of the middle 80% of its filled states, over all its element's atoms, and its marks are the means around their 10% and 90% points. Its count includes its share of the bonds, so a formally empty shell has one too.", "Energies are from the valence-band top, and states are counted down to −17 eV. A shell may have gaps between its marks, so its centre is a mean and needn't be a level. Weight in a distant band can pull a mark far out, and the centre too.", "The shares of the highest filled and the lowest empty state are means over any states that are degenerate with them. Those within 0.3 eV can differ, since a flatter band nearby can outweigh that state.", "The rest of the states lies in shells that aren't named, such as most elements' outer s, or in no orbital, as between the atoms. Most metals' empty p shells aren't projected on, so their neighbours' counts and shares take in part of that weight.", "The empty d shell of Ca is projected on for the shares, and not for the counts.", "The d shells of Ca and Pr are wide enough to take in part of the neighbours' states, so their weight in the filled states can be too high.", "The remaining notes are on the crystal's structure and ground state.", "Pr is calculated as trivalent, with its 4f electrons held in the core, so their moment and levels are left out. Its PAW file is pslibrary's, regenerated with an added f projector that was set by agreement with VASP.", "The gap in r²SCAN+rVV10 is usually too narrow, but the 4f levels that are left out, above all Pr's and Tb's, can really lie inside a wide gap, and make the real one narrower still."], "values": {"filled_shells": {"K 3p": {"electrons_per_atom": 6.0, "centre_eV": -10.77, "lower_mark_eV": -10.8, "upper_mark_eV": -10.7}, "Pr 5d": {"electrons_per_atom": 1.6, "centre_eV": null, "lower_mark_eV": null, "upper_mark_eV": -0.8}, "Cl 3p": {"electrons_per_atom": 5.6, "centre_eV": -0.91, "lower_mark_eV": -1.7, "upper_mark_eV": -0.2}}, "shares_within_0.3_eV_of_the_valence_band_top_percent": {"Cl 3p": 98, "Pr 5d": 1, "Ca 3d": 1, "the rest": 1}, "shares_within_0.3_eV_of_the_conduction_band_bottom_percent": {"Pr 5d": 81, "Cl 3p": 10, "Ca 3d": 4, "the rest": 6}, "shares_of_the_highest_filled_state_percent": {"Cl 3p": 99, "the rest": 1}, "shares_of_the_lowest_empty_state_percent": {"Pr 5d": 75, "Ca 3d": 9, "Cl 3p": 9, "the rest": 7}}, "structure": {"cell": {"a": 7.191, "c": 12.736}, "sites": [["K", "2b", 0, 0, 0], ["Ca", "2c", "1/3", "2/3", 0.25], ["Pr", "2d", "2/3", "1/3", 0.25], ["Cl", "12i", 0.0043, 0.3673, 0.1307]], "relaxed_in": "r²SCAN+rVV10", "starting_structure": "a calculated one from the Alexandria database"}, "ground_state": {"method": "r²SCAN+rVV10", "program": "our DFT code", "energy_above_hull_meV_per_atom": 68, "magnetic_order_without_4f_moments": "none"}, "notes_on_the_results": {"notes": ["Part of Pr 5d lies far down, among the s bands, which pull its lower mark down to −13.1 eV, and can pull its centre too, which comes out at −2.77 eV, so neither is given as a value.", "The highest energy at which K 3p holds most of the states is −10.74 eV, and the next band begins 8.70 eV above that."]}, "run_times": {"this_property": ["Our DFT code, r²SCAN+rVV10 single point with density of states, 2 runs (18 atoms, 48 k-points, 405-point k-mesh for the density of states): 35 to 50 s each on 16 vCPUs (Intel Xeon).", "Of these, the runs added for the analysis of the shells (methods run: r²SCAN+rVV10) used 13 vCPU-minutes.", "Of these, the runs added for the analysis of the band edges (methods run: r²SCAN+rVV10) used 9.3 vCPU-minutes.", "A calculation may also rest on runs that weren't added for it."]}}